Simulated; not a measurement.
{"fragment": "CH3N(C)CHCN(C)CH3", "formula": "C6H7N2", "face": "Co(0001)", "about": "Part of a network of reactions for the thermal atomic layer deposition of Co on itself. The slab was cut from the crystal at rev-vdW-DF2's lattice (a = 2.478, c = 4.003 Å), and is 6.0 Å thick, with its lowest 50% of atoms held. It's a magnet in rev-vdW-DF2, with up to 1.7 μB on an atom, and the learned potentials that proposed its structures take no spin. In rev-vdW-DF2's tests of this slab with Cl, CO and an adatom, a finer k-mesh than the energies' moved an energy of adsorption by up to 0.02 eV (1.2%), a wider cell (where the site was the same) by 0.01 eV (0.7%), and more held layers by 0.02 eV (0.9%), where the percentages are of those energies' mean size. r²SCAN+rVV10 makes the clean slab a stronger magnet than rev-vdW-DF2 does (1.80 μB an atom against 1.67), and can stand apart on it: counted from CH₄ and H₂, it puts a C atom 0.67 eV higher, against at most 0.13 on the pure metals without spin.", "method": "Plane-wave PAW DFT. rev-vdW-DF2 made the structures and vibrations, from starts that learned potentials proposed, and r²SCAN+rVV10, optB88-vdW and RPBE are single points on those structures. optB88-vdW is close kin to rev-vdW-DF2, so their agreement shows little, and RPBE has no dispersion, so it binds large fragments too weakly. A star marks what is adsorbed. Each fragment is alone in its cell on a clean face, where a film that grows is crowded and rough. Energies are electronic, with no zero-point energy unless they say so. The slab is Co64, with its lowest 32 atoms held, in a cell of 0.85 nm² by 22.5 Å, with a dipole correction. Its k-mesh is 2×2 shifted for structures and 3×3 shifted for energies, which are extrapolated from a Gaussian smearing of 0.2 eV. Each energy had a search for lower electronic states. rev-vdW-DF2's also tested for a magnet, and the other methods have spin only where it found one. Free molecules and solids were relaxed in rev-vdW-DF2 too, in cells and meshes of their own, and each method has one cutoff for them and the slab. Atoms count as bonded within 1.22 times the sum of their covalent radii plus 0.1 Å, and hollows of different stacking aren't told apart. Wavenumbers are with the slab held still, so by the reduced mass the stretch of a bond to one of its atoms is too low, by up to about half where that atom is much the lighter.", "search": "The learned potential PET-MAD relaxed 112 starts, which were made by docking it at random sites. It then tried 96 changes to the lowest. Another learned potential relaxed 144 more starts. DFT relaxed 5 of the proposed structures.", "known_errors": ["Against 9 binding energies of H, O and small molecules on Ru, Rh and Ir, derived from measurements, the mean absolute error was 0.33 eV (29% of the mean size) in rev-vdW-DF2, 0.49 (43%) in r²SCAN+rVV10, 0.33 (29%) in optB88-vdW and 0.29 (25%) in RPBE. In rev-vdW-DF2, all of them were too strong. RPBE's error is mostly that of NH₃ and two alkanes, which it binds too weakly or not at all. In rev-vdW-DF2, 7 differences between them of over 0.2 eV (0.61 on average) were 25% off, and 100% had the right sign. So rev-vdW-DF2 missed our pass mark (0.2 eV and 25%, with differences under 50% off and 85% right in sign). Trends between faces are barely tested. No measured case had a halogen, a precursor or a large ligand, or was on Mo or a compound.", "A random 75 early fragments were searched again, about three times as hard and from another seed. In rev-vdW-DF2 that found a state over 0.1 eV lower (3% of a mean formation energy) in 6 of them, by at most 0.8 eV. The larger ones among them had had about 50 to 65 starts on PET-MAD, where later ones have 112."], "first_starts_that_became_something_else_on_PET-MAD": {"cyclo[CCHN(CH3)CCN(CH3)]*": 4, "CH3N(C)CCH* + CH3NC*": 2, "CH3N(C)CN(CH3)CHC*": 1, "CH3N(C)CHCCNCH3*": 1, "others": 3}, "formation_energy_eV": {"reaction": "6 CH4(g) + 2 NH3(g) → CH3N(C)CHCN(C)CH3* + 11.5 H2(g)", "rev-vdW-DF2": 7.23, "r²SCAN+rVV10": 8.9, "optB88-vdW": 7.26, "RPBE": 10.09, "range": "2.86 eV, 34% of their mean size (1.67 eV without RPBE)", "signs": "agree"}, "in_rev-vdW-DF2": {"bonded": "C to 3 Co (×2); C to 1 Co", "bonds_to_the_slab_Å": {"C1–Co(s)": [1.82, 1.89, 1.92], "C7–Co(s)": [1.92], "C11–Co(s)": [1.87, 1.88, 1.88]}, "own_bonds_Å": {"C1–N2": 1.37, "N2–C3": 1.46, "N2–C7": 1.4, "C7–C8": 1.38, "C8–N10": 1.38, "N10–C11": 1.37, "N10–C12": 1.46}, "bader_charge_e": -0.95, "bader_charges_e": {"C1": -0.07, "N2": -1.13, "C3": 0.33, "C7": 0.21, "C8": 0.35, "N10": -1.15, "C11": -0.04, "C12": 0.34}, "work_function_eV": {"clean": 5.21, "with_it": 3.51}, "d_band_centre_of_the_bonded_atoms_when_clean_eV": -1.39, "moment_of_the_cell_μB": {"clean": 106.89, "with_it": 103.06}, "largest_move_of_a_slab_atom_Å": 0.29, "wavenumbers_cm-1": "30 45 89 132 140 155 219 242 275 317 333 361 403 431 472 501 599 631 668 700 897 997 1043 1048 1082 1091 1169 1192 1288 1308 1330 1386 1400 1421 1426 1442 1447 1486 2927 2928 2985 2988 3031 3047 3084", "poses_and_their_eV_above_it_on_the_structures_mesh": [["C to 3 Co (×2); C to 1 Co", 0.0], ["C to 3 Co (×2); C to 1 Co", 0.17], ["C to 3 Co (×3); N to 1 Co", 0.23], ["C to 3 Co (×3); N to 1 Co (×2); C to 1 Co", 0.38], ["C to 3 Co (×3); N to 1 Co (×2); C to 1 Co", 0.58]], "structure_Å": "C1 0.00 0.00 1.16; N2 0.59 0.47 2.31; C3 -0.01 0.32 3.63; H4 0.64 -0.29 4.27; H5 -0.16 1.31 4.09; H6 -0.98 -0.18 3.50; C7 1.80 1.12 2.07; C8 2.60 1.61 3.08; H9 2.44 1.56 4.16; N10 3.74 2.23 2.62; C11 3.84 2.24 1.26; C12 4.73 2.83 3.50; H13 5.56 3.20 2.89; H14 5.11 2.08 4.21; H15 4.29 3.67 4.06; Co(s) -1.28 -0.71 0.09; Co(s) 1.29 -0.72 -0.02; Co(s) 0.00 1.51 -0.02; Co(s) 2.45 1.43 0.28; Co(s) 3.74 3.65 0.03; Co(s) 5.01 1.44 0.03"}, "run_times": ["a search for a fragment's poses with the learned potential PET-MAD (79 atoms): 747 s on 16 vCPUs (Intel Xeon).", "relaxations with a learned potential, and not DFT (79 atoms): 18 s on one shared H100.", "rev-vdW-DF2 relaxation of a slab, 6 runs (64 to 79 atoms): 82 to 697 s each on 16 vCPUs (AMD EPYC, Intel Xeon).", "rev-vdW-DF2 single point on a slab, with a search for lower electronic states, 3 runs (64 to 79 atoms): 132 to 294 s each on 16 vCPUs (AMD EPYC, Intel Xeon).", "r²SCAN+rVV10 single point on a slab, with a search for lower electronic states, 2 runs (64 to 79 atoms): 241 to 580 s each on 16 vCPUs (AMD EPYC).", "optB88-vdW single point on a slab, with a search for lower electronic states, 2 runs (64 to 79 atoms): 187 to 277 s each on 16 vCPUs (AMD EPYC, Intel Xeon).", "RPBE single point on a slab, with a search for lower electronic states, 2 runs (64 to 79 atoms): 124 to 138 s each on 16 vCPUs (AMD EPYC).", "rev-vdW-DF2 force constants of an adsorbate by finite differences in the DFT code, 3 runs (79 atoms): 529 to 1,961 s each on 16 vCPUs (AMD EPYC, Intel Xeon)."]}